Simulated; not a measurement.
{"series": "On fluorides and fluorinated surfaces, a metal atom takes 4 SCH₃ in exchange for the surface's halide", "what_changes": "the surface", "about": "These values are gathered from the members' own records, and the series may have further members that aren't given here. A pair of members is compared in the methods that have both. The methods disagree on it if two put it in opposite orders, each by more than any stated margin, and it's otherwise too close to tell if one is within that margin. Signs are counted likewise. A percentage is null where the mean size is within the margin. Agreement between methods doesn't show that they're right.", "quantities": [{"quantity": "the energy to take up the last ligand from its acid, in eV", "methods_and_checks": ["A model of a step in thermal atomic layer etching. Materials and reagents are varied systematically, so this pair needn't be a known or workable etch. Each value is the energy of its equation's right side less the left, so a large positive one is a very unfavourable step. What isn't in square brackets is a gas. Each gas is the one written molecule, though some would condense or form dimers, as those of Al and Ga do strongly. Plane-wave PAW DFT, with no zero-point terms. Learned potentials proposed the structures, r²SCAN+rVV10 converged them, and any other method is a single point on those. RPBE has no dispersion term, so can put a state that dispersion binds, as it does a large adsorbed molecule, far too high. This sort missed our check against the temperatures at which chlorosilanes and TiCl₄ begin to etch fluoride powders, which tests only an order. Over 17 cases, the energy of an atom's whole removal from one flat face in r²SCAN+rVV10 put 28 of 38 like pairs (74%) in the measured order, where the mark was 75% and chance gives 50%. Those cases rest on seven slabs, and no other ligand or sort of surface was tested. With two or more ligands on the atom, one search alone can miss a far lower form. "], "members": [{"member": "HfF₄(100)", "note": "[Hf with 3 SCH₃] + CH₃SH → [Hf with 4 SCH₃] + HF. By a learned potential, the surface with 4 SCH₃ on its Hf atom and 4 F fewer is metastable by about 0.7 eV.", "r²SCAN+rVV10": 1.14, "HSE06-D3(BJ)": 0.95, "rev-vdW-DF2": 1.06, "RPBE": 1.75, "ωB97M-V": 1.17}, {"member": "SnF₄(001)", "note": "[Sn with 3 SCH₃] + CH₃SH → [Sn with 4 SCH₃] + HF. With 4 SCH₃, the Sn atom has moved 2.9 Å from its site, and is already partly removed. By a learned potential, the surface with 3 SCH₃ on its Sn atom and 3 F fewer is metastable by about 1.2 eV.", "r²SCAN+rVV10": 0.05, "HSE06-D3(BJ)": -0.23, "rev-vdW-DF2": -0.25, "RPBE": -0.33, "ωB97M-V": -0.02}, {"member": "fluorinated monoclinic HfO₂(-111), with 18.3 F per nm²", "note": "[Hf with 3 SCH₃] + CH₃SH → [Hf with 4 SCH₃] + HF. It starts from a rebuilt surface, 1.19 eV below the prepared one in r²SCAN+rVV10, in which the Hf atom has already come out onto the surface, 6.3 Å from its site, and has 6 F as neighbours. An O and an F have also traded sites 8 Å from that atom, which gives 0.2 eV of that gain. With 3 SCH₃, 1 of the surface's own O has changed site. That state's energy includes this, on which the methods can differ much. With 3 SCH₃, the Hf atom has moved 6.3 Å from its place in the rebuilt surface. With 4 SCH₃, 1 of the surface's own O has changed site. That state's energy includes this, on which the methods can differ much. With 4 SCH₃, the Hf atom has moved 6.4 Å from its place in the rebuilt surface. The whole face can rebuild to a lower form. Its own record lists a doubt.", "r²SCAN+rVV10": 0.87, "HSE06-D3(BJ)": 0.68, "rev-vdW-DF2": 0.76, "ωB97M-V": 0.94}, {"member": "fluorinated monoclinic ZrO₂(-111), with 18.0 F per nm²", "note": "[Zr with 3 SCH₃] + CH₃SH → [Zr with 4 SCH₃] + HF. It starts from a rebuilt surface, 0.85 eV below the prepared one in r²SCAN+rVV10, in which the Zr atom has already come out onto the surface, 6.4 Å from its site, and has 6 F as neighbours. An O and an F have also traded sites 8 Å from that atom, which gives 0.2 eV of that gain. With 3 SCH₃, 1 of the surface's own O has changed site. That state's energy includes this, on which the methods can differ much. With 3 SCH₃, the Zr atom has moved 6.5 Å from its place in the rebuilt surface. With 4 SCH₃, 1 of the surface's own O has changed site. That state's energy includes this, on which the methods can differ much. With 4 SCH₃, the Zr atom has moved 6.5 Å from its place in the rebuilt surface. By a learned potential, the surface with 4 SCH₃ on its Zr atom and 4 F fewer is metastable by about 0.2 eV. The whole face can rebuild to a lower form. Its own record lists a doubt.", "r²SCAN+rVV10": 0.76, "HSE06-D3(BJ)": 0.59, "rev-vdW-DF2": 0.74, "RPBE": 1.06, "ωB97M-V": 0.8}, {"member": "fluorinated rutile SnO₂(110), with 9.3 F per nm²", "note": "[Sn with 3 SCH₃] + CH₃SH → [Sn with 4 SCH₃] + HF. With 3 SCH₃, 2 of the surface's own O have changed site. That state's energy includes this, on which the methods can differ much. On the surface SnC₄H₁₂S₄ is held as a cation, with a Bader charge of +0.5. With 4 SCH₃, 1 of the surface's own O has changed site. That state's energy includes this, on which the methods can differ much. With 4 SCH₃, the Sn atom has moved 5.9 Å from its site, and is already partly removed. By a learned potential, the surface with 4 SCH₃ on its Sn atom and 4 F fewer is metastable by about 2.8 eV. Its own record lists a doubt.", "r²SCAN+rVV10": 1.26, "HSE06-D3(BJ)": 0.93, "rev-vdW-DF2": 0.93, "RPBE": 0.48}]}, {"quantity": "the energy for the atom to leave with its ligands, in eV", "methods_and_checks": ["A model of a step in thermal atomic layer etching. Materials and reagents are varied systematically, so this pair needn't be a known or workable etch. Each value is the energy of its equation's right side less the left, so a large positive one is a very unfavourable step. What isn't in square brackets is a gas. Each gas is the one written molecule, though some would condense or form dimers, as those of Al and Ga do strongly. Plane-wave PAW DFT, with no zero-point terms. Learned potentials proposed the structures, r²SCAN+rVV10 converged them, and any other method is a single point on those. RPBE has no dispersion term, so can put a state that dispersion binds, as it does a large adsorbed molecule, far too high. This sort missed our check against the temperatures at which chlorosilanes and TiCl₄ begin to etch fluoride powders, which tests only an order. Over 17 cases, the energy of an atom's whole removal from one flat face in r²SCAN+rVV10 put 28 of 38 like pairs (74%) in the measured order, where the mark was 75% and chance gives 50%. Those cases rest on seven slabs, and no other ligand or sort of surface was tested. With two or more ligands on the atom, one search alone can miss a far lower form. "], "members": [{"member": "HfF₄(100)", "note": "[Hf with 4 SCH₃] → [vacancy] + Hf(SCH₃)₄. By a learned potential, the surface with 4 SCH₃ on its Hf atom and 4 F fewer is metastable by about 0.7 eV.", "r²SCAN+rVV10": 3.88, "HSE06-D3(BJ)": 3.75, "rev-vdW-DF2": 2.96, "RPBE": -0.44, "ωB97M-V": 3.98}, {"member": "SnF₄(001)", "note": "[Sn with 4 SCH₃] → [vacancy] + Sn(SCH₃)₄. With 4 SCH₃, the Sn atom has moved 2.9 Å from its site, and is already partly removed. By a learned potential, the surface with 4 SCH₃ on its Sn atom and 4 F fewer is metastable by about 0.7 eV.", "r²SCAN+rVV10": 3.8, "HSE06-D3(BJ)": 3.6, "rev-vdW-DF2": 3.25, "RPBE": 0.91, "ωB97M-V": 3.54}, {"member": "fluorinated monoclinic HfO₂(-111), with 18.3 F per nm²", "note": "[Hf with 4 SCH₃] → [vacancy] + Hf(SCH₃)₄. It starts from a rebuilt surface, 1.19 eV below the prepared one in r²SCAN+rVV10, in which the Hf atom has already come out onto the surface, 6.3 Å from its site, and has 6 F as neighbours. An O and an F have also traded sites 8 Å from that atom, which gives 0.2 eV of that gain. With 4 SCH₃, 1 of the surface's own O has changed site. That state's energy includes this, on which the methods can differ much. With 4 SCH₃, the Hf atom has moved 6.4 Å from its place in the rebuilt surface. The whole face can rebuild to a lower form. Its own record lists a doubt.", "r²SCAN+rVV10": 3.72, "HSE06-D3(BJ)": 3.87, "rev-vdW-DF2": 2.98, "RPBE": 0.03, "ωB97M-V": 3.9}, {"member": "fluorinated monoclinic ZrO₂(-111), with 18.0 F per nm²", "note": "[Zr with 4 SCH₃] → [vacancy] + Zr(SCH₃)₄. It starts from a rebuilt surface, 0.85 eV below the prepared one in r²SCAN+rVV10, in which the Zr atom has already come out onto the surface, 6.4 Å from its site, and has 6 F as neighbours. An O and an F have also traded sites 8 Å from that atom, which gives 0.2 eV of that gain. With 4 SCH₃, 1 of the surface's own O has changed site. That state's energy includes this, on which the methods can differ much. With 4 SCH₃, the Zr atom has moved 6.5 Å from its place in the rebuilt surface. By a learned potential, the surface with 4 SCH₃ on its Zr atom and 4 F fewer is metastable by about 0.2 eV. The whole face can rebuild to a lower form. Its own record lists a doubt.", "r²SCAN+rVV10": 3.63, "HSE06-D3(BJ)": 3.91, "rev-vdW-DF2": 3.02, "RPBE": 0.08, "ωB97M-V": 3.83}, {"member": "fluorinated rutile SnO₂(110), with 9.3 F per nm²", "note": "[Sn with 4 SCH₃] → [vacancy] + Sn(SCH₃)₄. On the surface SnC₄H₁₂S₄ is held as a cation, with a Bader charge of +0.5. With 4 SCH₃, 1 of the surface's own O has changed site. That state's energy includes this, on which the methods can differ much. With 4 SCH₃, the Sn atom has moved 5.9 Å from its site, and is already partly removed. By a learned potential, the surface with 4 SCH₃ on its Sn atom and 4 F fewer is metastable by about 2.8 eV. Its own record lists a doubt.", "r²SCAN+rVV10": 2.84, "HSE06-D3(BJ)": 3.05, "rev-vdW-DF2": 2.53, "RPBE": 0.62, "ωB97M-V": 2.82}], "agreement": {"margin": 0.03, "all methods but RPBE": {"on_each_member's_sign": {"agree": 5, "disagree": 0}, "on_each_pair's_order": {"agree": 4, "disagree": 6}}, "all methods": {"on_each_member's_sign": {"agree": 3, "disagree": 1, "too_close_to_tell": 1}, "on_each_pair's_order": {"agree": 1, "disagree": 9}}, "HSE06-D3(BJ) against r²SCAN+rVV10": {"on_each_member's_sign": {"agree": 5, "disagree": 0}, "on_each_pair's_order": {"agree": 5, "disagree": 5}, "mean_difference": 0.062, "mean_absolute_difference_as_percent_of_the_mean_size": 5.4, "mean_absolute_difference_in_changes_between_members_as_percent_of_their_mean_size": 57.8}, "rev-vdW-DF2 against r²SCAN+rVV10": {"on_each_member's_sign": {"agree": 5, "disagree": 0}, "on_each_pair's_order": {"agree": 6, "disagree": 3, "too_close_to_tell": 1}, "mean_difference": -0.626, "mean_absolute_difference_as_percent_of_the_mean_size": 17.5, "mean_absolute_difference_in_changes_between_members_as_percent_of_their_mean_size": 62.7}, "ωB97M-V against r²SCAN+rVV10": {"on_each_member's_sign": {"agree": 5, "disagree": 0}, "on_each_pair's_order": {"agree": 8, "disagree": 2}, "mean_difference": 0.04, "mean_absolute_difference_as_percent_of_the_mean_size": 4.3, "mean_absolute_difference_in_changes_between_members_as_percent_of_their_mean_size": 49.8}, "RPBE against r²SCAN+rVV10": {"on_each_member's_sign": {"agree": 3, "disagree": 1, "too_close_to_tell": 1}, "on_each_pair's_order": {"agree": 3, "disagree": 7}, "mean_difference": -3.33, "mean_absolute_difference_as_percent_of_the_mean_size": 93.3, "mean_absolute_difference_in_changes_between_members_as_percent_of_their_mean_size": 222.2}}}, {"quantity": "the energy of the whole removal from this site, in eV", "methods_and_checks": ["A model of a step in thermal atomic layer etching. Materials and reagents are varied systematically, so this pair needn't be a known or workable etch. Each value is the energy of its equation's right side less the left, so a large positive one is a very unfavourable step. What isn't in square brackets is a gas. Each gas is the one written molecule, though some would condense or form dimers, as those of Al and Ga do strongly. Plane-wave PAW DFT, with no zero-point terms. Learned potentials proposed the structures, r²SCAN+rVV10 converged them, and any other method is a single point on those. RPBE has no dispersion term, so can put a state that dispersion binds, as it does a large adsorbed molecule, far too high. This sort missed our check against the temperatures at which chlorosilanes and TiCl₄ begin to etch fluoride powders, which tests only an order. Over 17 cases, the energy of an atom's whole removal from one flat face in r²SCAN+rVV10 put 28 of 38 like pairs (74%) in the measured order, where the mark was 75% and chance gives 50%. Those cases rest on seven slabs, and no other ligand or sort of surface was tested. With two or more ligands on the atom, one search alone can miss a far lower form. "], "members": [{"member": "HfF₄(100)", "note": "[surface] + 4 CH₃SH → [vacancy] + Hf(SCH₃)₄ + 4 HF.", "r²SCAN+rVV10": 7.27, "HSE06-D3(BJ)": 6.47, "rev-vdW-DF2": 6.27, "RPBE": 4.78, "ωB97M-V": 7.39}, {"member": "SnF₄(001)", "note": "[surface] + 4 CH₃SH → [vacancy] + Sn(SCH₃)₄ + 4 HF.", "r²SCAN+rVV10": 4.0, "HSE06-D3(BJ)": 2.95, "rev-vdW-DF2": 2.55, "RPBE": 1.17, "ωB97M-V": 3.65}, {"member": "fluorinated monoclinic HfO₂(-111), with 18.3 F per nm²", "note": "[surface] + 4 CH₃SH → [vacancy] + Hf(SCH₃)₄ + 4 HF. It starts from a rebuilt surface, 1.19 eV below the prepared one in r²SCAN+rVV10, in which the Hf atom has already come out onto the surface, 6.3 Å from its site, and has 6 F as neighbours. An O and an F have also traded sites 8 Å from that atom, which gives 0.2 eV of that gain. The whole face can rebuild to a lower form. Its own record lists a doubt.", "r²SCAN+rVV10": 6.4, "HSE06-D3(BJ)": 5.83, "rev-vdW-DF2": 5.77, "RPBE": 5.0, "ωB97M-V": 6.57}, {"member": "fluorinated monoclinic ZrO₂(-111), with 18.0 F per nm²", "note": "[surface] + 4 CH₃SH → [vacancy] + Zr(SCH₃)₄ + 4 HF. It starts from a rebuilt surface, 0.85 eV below the prepared one in r²SCAN+rVV10, in which the Zr atom has already come out onto the surface, 6.4 Å from its site, and has 6 F as neighbours. An O and an F have also traded sites 8 Å from that atom, which gives 0.2 eV of that gain. The whole face can rebuild to a lower form. Its own record lists a doubt.", "r²SCAN+rVV10": 6.23, "HSE06-D3(BJ)": 5.7, "rev-vdW-DF2": 5.66, "RPBE": 4.9, "ωB97M-V": 6.49}, {"member": "fluorinated rutile SnO₂(110), with 9.3 F per nm²", "note": "[surface] + 4 CH₃SH → [vacancy] + Sn(SCH₃)₄ + 4 HF. Its own record lists a doubt.", "r²SCAN+rVV10": 5.39, "HSE06-D3(BJ)": 4.64, "rev-vdW-DF2": 3.96, "RPBE": 2.37, "ωB97M-V": 5.34}], "agreement": {"margin": 0.03, "all methods but RPBE": {"on_each_member's_sign": {"agree": 5, "disagree": 0}, "on_each_pair's_order": {"agree": 10, "disagree": 0}}, "all methods": {"on_each_member's_sign": {"agree": 5, "disagree": 0}, "on_each_pair's_order": {"agree": 8, "disagree": 2}}, "HSE06-D3(BJ) against r²SCAN+rVV10": {"on_each_member's_sign": {"agree": 5, "disagree": 0}, "on_each_pair's_order": {"agree": 10, "disagree": 0}, "mean_difference": -0.74, "mean_absolute_difference_as_percent_of_the_mean_size": 12.6, "mean_absolute_difference_in_changes_between_members_as_percent_of_their_mean_size": 16.8}, "rev-vdW-DF2 against r²SCAN+rVV10": {"on_each_member's_sign": {"agree": 5, "disagree": 0}, "on_each_pair's_order": {"agree": 10, "disagree": 0}, "mean_difference": -1.02, "mean_absolute_difference_as_percent_of_the_mean_size": 17.3, "mean_absolute_difference_in_changes_between_members_as_percent_of_their_mean_size": 33.9}, "ωB97M-V against r²SCAN+rVV10": {"on_each_member's_sign": {"agree": 5, "disagree": 0}, "on_each_pair's_order": {"agree": 10, "disagree": 0}, "mean_difference": 0.03, "mean_absolute_difference_as_percent_of_the_mean_size": 3.2, "mean_absolute_difference_in_changes_between_members_as_percent_of_their_mean_size": 19.1}, "RPBE against r²SCAN+rVV10": {"on_each_member's_sign": {"agree": 5, "disagree": 0}, "on_each_pair's_order": {"agree": 8, "disagree": 2}, "mean_difference": -2.21, "mean_absolute_difference_as_percent_of_the_mean_size": 37.8, "mean_absolute_difference_in_changes_between_members_as_percent_of_their_mean_size": 63.7}}}, {"quantity": "the energy of the whole removal from the bulk crystal, in eV", "methods_and_checks": ["A model of a step in thermal atomic layer etching. Materials and reagents are varied systematically, so this pair needn't be a known or workable etch. Each value is the energy of its equation's right side less the left, so a large positive one is a very unfavourable step. What isn't in square brackets is a gas. Each gas is the one written molecule, though some would condense or form dimers, as those of Al and Ga do strongly. Plane-wave PAW DFT, with no zero-point terms. Learned potentials proposed the structures, r²SCAN+rVV10 converged them, and any other method is a single point on those. RPBE has no dispersion term, so can put a state that dispersion binds, as it does a large adsorbed molecule, far too high. This sort missed our check against the temperatures at which chlorosilanes and TiCl₄ begin to etch fluoride powders, which tests only an order. Over 17 cases, the energy of an atom's whole removal from one flat face in r²SCAN+rVV10 put 28 of 38 like pairs (74%) in the measured order, where the mark was 75% and chance gives 50%. Those cases rest on seven slabs, and no other ligand or sort of surface was tested. With two or more ligands on the atom, one search alone can miss a far lower form. "], "members": [{"member": "HfF₄(100)", "note": "[Hf's share of the crystal] + 4 CH₃SH → Hf(SCH₃)₄ + 4 HF. It doesn't depend on the face.", "r²SCAN+rVV10": 6.35, "HSE06-D3(BJ)": 5.62, "rev-vdW-DF2": 5.56, "RPBE": 4.46, "ωB97M-V": 6.48}, {"member": "SnF₄(001)", "note": "[Sn's share of the crystal] + 4 CH₃SH → Sn(SCH₃)₄ + 4 HF. It doesn't depend on the face.", "r²SCAN+rVV10": 1.57, "HSE06-D3(BJ)": 0.65, "rev-vdW-DF2": 0.74, "RPBE": -0.01, "ωB97M-V": 1.32}], "agreement": {"margin": 0.03, "all methods but RPBE": {"on_each_member's_sign": {"agree": 2, "disagree": 0}, "on_each_pair's_order": {"agree": 1, "disagree": 0}}, "all methods": {"on_each_member's_sign": {"agree": 1, "disagree": 0, "too_close_to_tell": 1}, "on_each_pair's_order": {"agree": 1, "disagree": 0}}, "HSE06-D3(BJ) against r²SCAN+rVV10": {"on_each_member's_sign": {"agree": 2, "disagree": 0}, "on_each_pair's_order": {"agree": 1, "disagree": 0}, "mean_difference": -0.825, "mean_absolute_difference_as_percent_of_the_mean_size": 20.8, "mean_absolute_difference_in_changes_between_members_as_percent_of_their_mean_size": 4.0}, "rev-vdW-DF2 against r²SCAN+rVV10": {"on_each_member's_sign": {"agree": 2, "disagree": 0}, "on_each_pair's_order": {"agree": 1, "disagree": 0}, "mean_difference": -0.81, "mean_absolute_difference_as_percent_of_the_mean_size": 20.5, "mean_absolute_difference_in_changes_between_members_as_percent_of_their_mean_size": 0.8}, "ωB97M-V against r²SCAN+rVV10": {"on_each_member's_sign": {"agree": 2, "disagree": 0}, "on_each_pair's_order": {"agree": 1, "disagree": 0}, "mean_difference": -0.06, "mean_absolute_difference_as_percent_of_the_mean_size": 4.8, "mean_absolute_difference_in_changes_between_members_as_percent_of_their_mean_size": 7.9}, "RPBE against r²SCAN+rVV10": {"on_each_member's_sign": {"agree": 1, "disagree": 0, "too_close_to_tell": 1}, "on_each_pair's_order": {"agree": 1, "disagree": 0}, "mean_difference": -1.73, "mean_absolute_difference_as_percent_of_the_mean_size": 43.8, "mean_absolute_difference_in_changes_between_members_as_percent_of_their_mean_size": 6.5}}}]}